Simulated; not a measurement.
{"formula": "LaNi2Al", "space_group": "Pmma", "property": "orbital make-up of the electronic states", "method": {"name": "r²SCAN, with Löwdin's projections of the states", "program": "our DFT code", "known_error": "In our tests on 61 crystals, our DFT code and VASP agreed within 0.05 eV on a centre and 1 point on a share nine times in ten, but another choice of orbitals often changes a share by 10 to 60% of itself, and typically moves a centre by 0.1 eV, or by 0.3 for an early metal's d and 0.7 for a metal's p."}, "notes": ["Our DFT code projects the states on free atoms' orbitals, made orthogonal by Löwdin's method, and our own script averages over energy, so counts and shares are approximate.", "A shell's centre is the mean energy of the middle 80% of its filled states, over all its element's atoms, and its marks are the means around their 10% and 90% points. Its count includes its share of the bonds, so a formally empty shell has one too.", "Energies are from the Fermi level, and states are counted down to −12 eV, or −17 for La 5d and Al 3p. A shell may have gaps between its marks, so its centre is a mean and needn't be a level. Weight in a distant band can pull a mark far out, and the centre too.", "Densities of states are of both spins, and are converged to about 5%, except beside narrow peaks and in dips. Those at the Fermi level are averaged over about 0.1 eV, so beside a steep edge they take in its tail.", "The rest of the states lies in shells that aren't named, such as most elements' outer s, or in no orbital, as between the atoms. Most metals' empty p shells aren't projected on, so their neighbours' counts and shares take in part of that weight.", "The d shell of La is wide enough to take in part of the neighbours' states, so its weight in the filled states and at the Fermi level can be too high.", "The f shell of La is empty in the free atom, so its count is mixed in from other states, and its weight in the filled states and at the Fermi level depends much on the projection."], "structure": {"cell": {"a": 5.219, "b": 4.058, "c": 6.774}, "sites": [["La", "2e", 0.25, 0, 0.2938], ["Ni", "2b", 0, 0.5, 0], ["Ni", "2e", 0.25, 0, 0.88], ["Al", "2f", 0.25, 0.5, 0.6879]], "relaxed_in": "r²SCAN", "starting_structure": "a calculated one from the Alexandria database"}, "values": {"filled_shells": {"La 5d": {"electrons_per_atom": 2.4, "centre_eV": -2.5, "lower_mark_eV": -5.3, "upper_mark_eV": -0.5}, "La 4f": {"electrons_per_atom": 0.2, "centre_eV": -1.67, "lower_mark_eV": -3.5, "upper_mark_eV": -0.3}, "Ni 3d": {"electrons_per_atom": 8.9, "centre_eV": -1.93, "lower_mark_eV": -3.2, "upper_mark_eV": -0.9}, "Al 3p": {"electrons_per_atom": 2.2, "centre_eV": -2.48, "lower_mark_eV": -6.2, "upper_mark_eV": -0.5}}, "states_at_the_fermi_level_per_eV_per_atom": 0.46, "mean_states_per_eV_per_atom_in_ranges_from_the_fermi_level": {"−1.5 to 0 eV": 1.37, "−0.3 to 0 eV": 0.57, "0 to 0.3 eV": 0.58, "0 to 1.5 eV": 0.65}, "shares_at_the_fermi_level_percent": {"Ni 3d": 36, "La 5d": 28, "Al 3p": 16, "La 4f": 3, "the rest": 16}, "states_at_the_fermi_level_per_eV_per_atom_of_its_element": {"La 5d": 0.52, "La 4f": 0.062, "Ni 3d": 0.33, "Al 3p": 0.3}}, "ground_state": {"method": "r²SCAN", "program": "our DFT code", "energy_above_hull_meV_per_atom": 53, "magnetic_order": "none"}, "notes_on_the_results": {"notes": ["Within 1.5 eV of the Fermi level the density of states, per eV and atom and averaged over about 0.1 eV, is highest (2.79) at −1.20 eV. It stays above half of that from −1.53 to −0.93 eV, which reaches beyond those 1.5 eV. Within 1.5 eV of the Fermi level it is lowest (0.41) at the upper end of that range.", "The remaining notes are on the crystal's structure and ground state.", "The crystal lies 53 meV per atom above another structure of this formula, one from Alexandria in space group R-3m."]}, "run_times": {"this_property": ["Our DFT code, r²SCAN single point with density of states (8 atoms, 378 k-points, 2,080-point k-mesh for the density of states): 36 s on 16 vCPUs (Intel Xeon)."]}}